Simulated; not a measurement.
{"formula": "Li2VHO2", "space_group": "P-3m1", "property": "band gap", "method": {"name": "HSE06, without phonons or spin–orbit coupling", "program": "dft", "known_error": "In our tests on seven magnetic oxides of Ti or V, HSE06's gap was 0.9 to 2.2 eV wider than the measured one."}, "notes": ["Whether the gap is direct is judged in the zone of the magnetic cell, which is twice as large as the crystal's primitive cell and folds its bands.", "HSE06 can hold up moments and open a false gap in a compound that is really a metal, as many with one d electron or a mixed valence are.", "Excitations within a partly filled d shell can absorb light far below this gap.", "The remaining notes are on the crystal's structure and ground state.", "r²SCAN can choose the wrong magnetic order, or give one to a crystal that really has none."], "caution": "The crystal's structure or ground state is in some doubt; see the notes after the results.", "structure": {"cell": {"a": 2.883, "c": 7.195}, "sites": [["Li", "2d", "1/3", "2/3", 0.3377], ["V", "1a", 0, 0, 0], ["O", "2d", "1/3", "2/3", 0.842], ["H", "1b", 0, 0, 0.5]], "relaxed_in": "r²SCAN", "starting_structure": "a calculated one, made by putting other elements into a structure from the Materials Project or the Crystallography Open Database and relaxing it with the learned potential PET-OMat"}, "values": {"band_gap_eV": 2.52, "gap_type": "indirect", "least_direct_gap_eV": 2.98}, "ground_state": {"method": "r²SCAN", "program": "dft", "energy_above_hull_meV_per_atom": 27, "band_gap_eV": 0.57, "magnetic_order": "antiferromagnetic"}, "notes_on_the_results": {"notes": ["The remaining notes are on the crystal's structure and ground state.", "In its magnetic order, a distortion strains the crystal by up to 0.8% and shifts atoms by up to 0.02 Å, which is averaged out in the structure that is given."]}, "run_times": {"this_property": ["HSE06 single point with band energies (12 atoms, 80 k-points, bands at 7 k-points, spin-polarised): 22 s on 16 vCPUs (Intel Xeon)."]}}